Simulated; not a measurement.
{"formula": "Na3Sc2AlO6", "space_group": "C2/m", "property": "effective masses", "method": {"name": "r²SCAN without spin–orbit coupling or phonons, as the bare bands' conductivity masses, averaged over each edge's carriers at 300 K", "program": "The DFT code and BoltzTraP2 26.3.1", "known_error": "In our tests against HSE06 with spin–orbit coupling, r²SCAN's mean masses were 8% off for the electrons of 12 semiconductors and 13% off for the holes of nine, which were mostly too light."}, "notes": ["A carrier's mass is the harmonic mean over directions.", "The distance to the next band is the least at one k-point, among the states within 0.1 eV of the edge.", "Coordinates of k are in the reciprocal axes of the conventional cell.", "The remaining notes are on the crystal's structure and ground state.", "The gap in r²SCAN is typically 20 to 30% too narrow, by our tests."], "values": {"electron_mass_mₑ": 1.5, "electron_masses_by_direction_mₑ": {"along a": 0.97, "along b": 1.1, "normal to the ab plane": 9.5}, "electron_density_of_states_mass_mₑ": 3.2, "effective_density_of_conduction_states_at_300_K_per_cm3": 1.4e+20, "conduction_bottom_at": "near k = (0.67, 0, −0.5)", "distance_to_the_next_conduction_band_eV": 0.25, "hole_mass_mₑ": 2.5, "hole_masses_by_direction_mₑ": {"along b": 2.0, "along a": 2.1, "normal to the ab plane": 4.2}, "hole_density_of_states_mass_mₑ": 6.7, "effective_density_of_valence_states_at_300_K_per_cm3": 4.4e+20, "valence_top_at": "Γ", "distance_to_the_next_valence_band_eV": 0.0}, "structure": {"cell": {"a": 5.308, "b": 9.201, "c": 5.652, "beta": 108.25}, "sites": [["Na", "2a", 0, 0, 0], ["Na", "4g", 0, 0.3359, 0], ["Sc", "4h", 0, 0.1667, 0.5], ["Al", "2d", 0, 0.5, 0.5], ["O", "4i", 0.2535, 0, 0.6969], ["O", "8j", 0.2229, 0.3434, 0.6997]], "relaxed_in": "r²SCAN", "starting_structure": "a calculated one from the Alexandria database"}, "ground_state": {"method": "r²SCAN", "program": "dft", "energy_above_hull_meV_per_atom": 50, "magnetic_order": "none"}, "notes_on_the_results": {"notes": ["Two bands meet at the valence top, to within 5 meV."]}, "run_times": {"this_property": ["r²SCAN single point with band energies, 5 runs (12 atoms, 80 k-points): from 8 s (bands at 129 k-points) to 17 s (bands at 256 k-points) on 16 vCPUs (Intel Xeon), summing to 64 s.", "r²SCAN single point with band energies (12 atoms, 80 k-points, bands at 1 k-point): 11 s on 4 vCPUs (Intel Xeon).", "BoltzTraP2, band interpolation and Boltzmann transport (12 atoms, 5 bands, 637 irreducible k-points): 9 s on 4 vCPUs (AMD EPYC).", "Together these used 18 vCPU-minutes."]}}